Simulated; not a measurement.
{"formula": "Cr2GeVTe6", "space_group": "R3", "property": "electric field gradients and quadrupole couplings", "method": {"name": "r²SCAN+rVV10", "program": "dft", "known_error": "In our tests on 74 crystals, none a known magnet or with a U, 83 quadrupole couplings lay typically 10% from the measured ones, but small ones can be far off, and in four salts with nearly degenerate d orbitals Fe's Mössbauer splittings were mostly 1.6 to 3 times too large."}, "notes": ["The gradients are for atoms at rest. Vzz is the tensor's principal value of largest size. A coupling is the size of eQVzz/h, for the isotope's tabulated quadrupole moment Q (Stone, IAEA, INDC(NDS)-0833, 2021). A site's number counts its element's sites in the structure's order.", "Spin–orbit coupling is left out, which can move the gradients at and beside Te. In our tests it moved some heavy elements' by next to nothing, and Bi's in Bi₂Se₃ by over half.", "The gradients are those of the magnetic state, whose order, uneven filling of the orbitals or slight distortion can give a site a gradient or an asymmetry that the structure's symmetry forbids. Where it makes a site's atoms differ, the largest is given. An NQR line leaves out the hyperfine field of that order, which would split it.", "The remaining notes are on the crystal's structure and ground state.", "r²SCAN+rVV10 can give a metal moments that are too large, or that the real one lacks, and can choose the wrong order."], "structure": {"cell": {"a": 7.007, "c": 18.335}, "sites": [["Cr", "3a", 0, 0, 0], ["Cr", "3a", 0, 0, 0.4986], ["Ge", "3a", 0, 0, 0.1895], ["V", "3a", 0, 0, 0.6845], ["Te", "9b", 0.0042, 0.6829, 0.0903], ["Te", "9b", 0.017, 0.367, 0.2601]], "relaxed_in": "r²SCAN+rVV10", "starting_structure": "a calculated one from the Alexandria database"}, "values": {"sites": {"Cr1": {"Vzz_1e21_V_per_m2": 0.17, "asymmetry": 0.0, "isotope": "53Cr", "quadrupole_coupling_size_MHz": 0.612, "highest_NQR_line_MHz": 0.306}, "Cr2": {"Vzz_1e21_V_per_m2": 0.56, "asymmetry": 0.0, "isotope": "53Cr", "quadrupole_coupling_size_MHz": 2.03, "highest_NQR_line_MHz": 1.02}, "Ge": {"Vzz_1e21_V_per_m2": 1.2, "asymmetry": 0.0, "isotope": "73Ge", "quadrupole_coupling_size_MHz": 5.7, "highest_NQR_line_MHz": 0.951}, "V": {"Vzz_1e21_V_per_m2": 4.6, "asymmetry": 0.0, "Vzz_axis": "along c", "isotope": "51V", "quadrupole_coupling_size_MHz": 5.79, "highest_NQR_line_MHz": 1.24}, "Te1": {"Vzz_1e21_V_per_m2": -15.8, "asymmetry": 0.48}, "Te2": {"Vzz_1e21_V_per_m2": -14.3, "asymmetry": 0.48}}}, "ground_state": {"method": "r²SCAN+rVV10", "program": "dft", "energy_above_hull_meV_per_atom": 109, "magnetic_order": "ferromagnetic"}, "notes_on_the_results": {"notes": ["By Löwdin's projections, V's d orbitals hold 3.82 electrons, and dxy + dx²−y² − (dxz + dyz)/2 − dz² is +0.31, with z along the axis of Vzz. These counts move charge from anions to cations, so they compare only between sites with like neighbours, and to about 0.03 electron. A positive imbalance makes Vzz more positive, but uneven p orbitals, which aren't counted, often outweigh it.", "At Cr1, Cr2, Ge, Te1 and Te2, a coarser mesh of k-points may change the gradient by up to a quarter, or by 0.04 × 10²¹ V/m² where it is small."]}, "run_times": {"this_property": ["r²SCAN+rVV10 single point with electric field gradients, 2 runs (10 atoms, spin-polarised): 2.2 min (9×9×9 k-mesh) and 3.4 min (12×12×12 k-mesh) on 16 vCPUs (AMD EPYC).", "r²SCAN+rVV10 single point (10 atoms, 7×7×7 k-mesh, spin-polarised): 69 s on 16 vCPUs (AMD EPYC).", "Together these used 1.8 vCPU-hours."]}}